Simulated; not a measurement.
{"formula": "KH4F5", "space_group": "I4_1/a", "property": "Bader charges", "method": {"name": "r²SCAN, with Bader's analysis of the density", "program": "our DFT code", "known_error": "In our tests on over 100 crystals, our DFT code's and VASP's mean charges of an element differed by 0.01 e in the median, and by about 0.3 e at most, in perchlorates, where our DFT code's match a calculation with all the electrons."}, "notes": ["A Bader charge is not an oxidation state: in a salt it's usually smaller, and in an alloy it also counts how the atoms share the space.", "Our own script averages the atoms' charges, and gives any maximum of the density on a bond between two like atoms of a non-metal or metalloid to those atoms.", "The remaining notes are on the crystal's structure and ground state.", "The gap of a halide in r²SCAN is typically 25 to 35% too narrow, by our tests."], "caution": "The crystal's structure or ground state is in some doubt; see the notes after the results.", "structure": {"origin_choice": 2, "cell": {"a": 6.215, "c": 12.791}, "sites": [["K", "4a", 0, 0.25, 0.125], ["H", "16f", 0.1218, 0.0961, 0.6885], ["F", "4b", 0, 0.25, 0.625], ["F", "16f", 0.2045, 0.4927, 0.2714]], "relaxed_in": "r²SCAN", "starting_structure": "a measured one from the Crystallography Open Database"}, "values": {"mean_charges_e": {"K": 0.92, "H": 0.75, "F": -0.78}, "mean_basin_volumes_Å3": {"K": 19.2, "H": 1.0, "F": 17.9}}, "ground_state": {"method": "r²SCAN", "program": "our DFT code", "energy_above_hull_meV_per_atom": 0, "magnetic_order": "none"}, "notes_on_the_results": {"notes": ["The basins leave out 9% of the cell, where the density is under 0.001 electrons per bohr³.", "The remaining notes are on the crystal's structure and ground state.", "Its volume ends 8% smaller than in the measured structure from which it began, which is beyond the usual error."]}, "run_times": {"this_property": ["Our DFT code, r²SCAN single point with Bader charges (20 atoms, 144 k-points): 13 s on 4 vCPUs (AMD EPYC)."]}}